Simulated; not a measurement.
{"formula": "Y2Ti3O9", "space_group": "Pnma", "property": "spin–orbit splittings at the band edges", "method": {"name": "r²SCAN with spin–orbit coupling", "program": "dft", "known_error": "In our tests on 11 semiconductors with no atom heavier than tellurium, r²SCAN's split-off energies were typically 5% under the measured ones (in Carrier and Wei, arXiv:cond-mat/0403409), while its gaps are usually too narrow, and its spin splittings have had only one test against measurement (Sakano et al., arXiv:1205.3005)."}, "notes": ["The bands, and so the gap, were made self-consistent with spin–orbit coupling, with no atom moved.", "The crystal has an inversion, which with time reversal keeps every level twofold, so no band's spins are split.", "Coordinates of k are in the reciprocal axes of the conventional cell.", "The remaining notes are on the crystal's structure and ground state.", "The gap in r²SCAN is typically 20 to 30% too narrow, by our tests."], "structure": {"cell": {"a": 16.378, "b": 7.613, "c": 5.265}, "sites": [["Y", "4c", 0.0167, 0.25, 0.4902], ["Y", "4c", 0.1864, 0.25, 0.0166], ["Ti", "4a", 0, 0, 0], ["Ti", "8d", 0.1662, 0.5074, 0.5046], ["O", "4c", 0.1546, 0.25, 0.6036], ["O", "4c", 0.33, 0.25, 0.9377], ["O", "4c", 0.492, 0.25, 0.587], ["O", "8d", 0.062, 0.5307, 0.6861], ["O", "8d", 0.0958, 0.0664, 0.2081], ["O", "8d", 0.242, 0.534, 0.7724]], "relaxed_in": "r²SCAN", "starting_structure": "a calculated one from the Materials Project"}, "values": {"r²SCAN_gap_without_the_coupling_eV": 2.75, "r²SCAN_gap_with_the_coupling_eV": 2.75, "valence_top_at": "Γ", "conduction_bottom_at": "near k = (0, 0, 0.31)", "valence_spin_splitting_meV": 0, "valence_spin_splitting_coefficient_α_eV_Å": 0, "conduction_spin_splitting_meV": 0, "conduction_spin_splitting_coefficient_α_eV_Å": 0}, "ground_state": {"method": "r²SCAN", "program": "dft", "energy_above_hull_meV_per_atom": 52, "magnetic_order": "none"}, "notes_on_the_results": {"notes": ["Without the coupling, neither edge is a threefold level that lies clear of the other bands, so no split-off energy is given."]}, "run_times": {"this_property": ["r²SCAN+SOC single point with band energies (56 atoms, 18 k-points, with a search for the band edges over many further k-points): 89 s on 16 vCPUs (AMD EPYC)."]}}